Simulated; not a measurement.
{"formula": "Li2O", "space_group": "Fm-3m", "property": "core-level binding energy in X-ray photoemission", "of": {"line": "O 1s"}, "method": {"name": "HSE06 without the valence electrons' spin–orbit coupling, with a core electron taken out of one atom in a supercell of 81 atoms, and the valence electrons relaxed (ΔSCF)", "program": "dft", "known_error": "In our tests without moments, this calculation in HSE06 missed 25 measured lines of B to Ti by 0.45 eV on average, mostly on the low side."}, "notes": ["The hole leaves the supercell charged. The DFT code adds 0.88 eV for its periodic images, with the electrons' permittivity of 2.7 that it gives in r²SCAN.", "Counted from the valence band's top, an energy tells as much of that top as of the atom's charge, and a spectrum that is counted from the Fermi level would lie higher.", "The energies are the calculation's own, with no measured line to set their scale. In the supercell, the DFT code's search for a lower state of the electrons was off. Satellites, vibrations and surfaces are left out.", "The remaining notes are on the crystal's structure and ground state.", "The gap in r²SCAN is typically 20 to 30% too narrow, by our tests."], "values": {"binding_energy_from_the_valence_band_top_eV": 526.46, "counted_from": "the valence band's top"}, "structure": {"cell": {"a": 4.573}, "sites": [["Li", "8c", 0.25, 0.25, 0.25], ["O", "4a", 0, 0, 0]], "relaxed_in": "r²SCAN", "starting_structure": "a measured one from the Crystallography Open Database"}, "ground_state": {"method": "r²SCAN", "program": "dft", "energy_above_hull_meV_per_atom": 0, "magnetic_order": "none"}, "notes_on_the_results": {"notes": ["The same calculation in plain r²SCAN gives 527.98 eV. Part of that difference is the core's own, and alike in all of the element's crystals."]}, "run_times": {"this_property": ["HSE06 single point (3 atoms, 6×6×6 k-mesh): 3 s on 16 vCPUs (AMD EPYC).", "r²SCAN DFPT permittivity and Born charges with their ground state (3 atoms, 7×7×7 k-mesh, 7×7×7 k-mesh for the density and further k-points of its own for the field's response): 10 s on 4 vCPUs (Intel Xeon).", "pydefect, image-charge correction: 1 s on 4 vCPUs (Intel Xeon).", "HSE06 ΔSCF core-level binding energy from a ground state and a spin-polarised core-hole run (81 atoms, 2×2×2 k-mesh): 2.6 min on 16 vCPUs (AMD EPYC).", "r²SCAN single point (3 atoms, 6×6×6 k-mesh): 5 s on 4 vCPUs (Intel Xeon).", "r²SCAN ΔSCF core-level binding energy from a ground state and a spin-polarised core-hole run (81 atoms, 2×2×2 k-mesh): 14 s on 16 vCPUs (AMD EPYC).", "Together these used 48 vCPU-minutes."]}}